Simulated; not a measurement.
{"formula": "CaSb2O6", "space_group": "P-31m", "property": "point defect", "of": {"defect": "La on Ca's site"}, "method": {"name": "HSE06 supercell at one k-point, with the atoms held where r²SCAN left them after a search in PBEsol, and corrected for its size", "program": "VASP 6.6.1, with our DFT code for the band gap and the permittivities, and pydefect 0.10.1 for the correction"}, "notes": ["Charges from +1 to −1 were calculated, in a supercell of 72 atoms whose images lie 10.1 Å apart. There, at one mean-value k-point, away from Γ, VASP relaxed nine defect structures with PBEsol, and then, with r²SCAN, the best at each charge that the defect held. A relaxation stops, often at its first step in the second functional, once it is predicted to gain under 4 meV more in the first or 8 meV in the second, and that gain is counted. One that runs out of steps may have up to 50 meV left. The size correction (after Kumagai and Oba) uses a static permittivity of 7.1 to 9.8 by axis.", "Only the nearest neighbours are listed, so longer bonds may be left out.", "The remaining notes are on the crystal's structure and ground state.", "The gap in r²SCAN is typically 20 to 30% too narrow, by our tests."], "caution": "Some of these results are doubtful; see the notes after them.", "values": {"host_band_gap_eV": 4.78, "stable_charges": [1, 0], "further_charges_may_be_stable": true, "transition_levels": [{"charges": "+1/0", "above_valence_band_eV": 4.71, "below_conduction_band_eV": 0.07, "kind": "shallow donor"}]}, "structure": {"cell": {"a": 5.257, "c": 5.032}, "sites": [["Ca", "1a", 0, 0, 0], ["Sb", "2d", "1/3", "2/3", 0.5], ["O", "6k", 0.3682, 0, 0.2832]], "relaxed_in": "r²SCAN", "starting_structure": "a measured one from the Crystallography Open Database"}, "ground_state": {"method": "r²SCAN", "program": "our DFT code", "energy_above_hull_meV_per_atom": 0, "magnetic_order": "none"}, "notes_on_the_results": {"notes": ["VASP then ran HSE06 on two of the defect's structures and on the perfect cell, with the atoms held. Those are the states that were stable in r²SCAN or might become so, with any other spin that lay lowest in PBEsol but that neither of the two could hold, and the hybrid hasn't tested any other charge. The valence-band top is the perfect cell's highest level, moved by r²SCAN's step from its k-point to the true top, and the gap of 4.8 eV is HSE06's by our DFT code. These values leave out spin–orbit coupling, which hardly changes the ground state's gap.", "As the Fermi level rises through the gap, the defect's charge goes from +1 to 0. (+1/0) is shallow: no deeper state of its electron was found, and a hydrogen-like model with a calculated band mass of 0.41 free-electron masses binds it by roughly 0.072 eV. No negative state was found to be stable in the gap (but no starting structure put a second electron into the first one's distortion).", "Counting from the valence-band top, the study from r²SCAN's energies, in the same gap, has (+1/0) at 4.62 eV. That study's energy at a charge of 0 isn't plain r²SCAN's, whose self-interaction tends to spread a carrier. The trapped electron's energy is taken from its orbital, as calculated in the same structure without that carrier. Not all of that study's levels are settled.", "At a charge of +1, it has 6 O at 2.43 Å, where Ca had 6 O at 2.40 Å.", "Where La has a partly filled d or f shell, its levels are less sure, since its structures and spins come from semilocal functionals, and a hybrid too can misplace such a shell. At a charge of −1 the extra electrons spread widely from each of the search's usual starting structures that settled in PBEsol, whose conduction band lies too low. So three distorted starting structures were relaxed again at a k-point where that band lies 0.74 eV higher. None gave a settled structure with those electrons localised in the gap. A DX centre isn't ruled out.", "A shallow level's depth isn't the hybrid's own, since the model takes its mass and permittivity from the study in r²SCAN. HSE06 often makes so wide a gap too narrow, by a few tenths of an eV or, in the widest, by over 2 eV, so levels may lie further from one edge or both than is given, and one just inside the true gap may be missed."], "on_the_method": {"known_error": "Twenty donors' levels were 0.13 eV from measured ones on average, but the eight deeper than 0.1 eV were 0.3 off and the worst 1.2."}}, "run_times": {"this_property": ["Our DFT code, r²SCAN single point (9 atoms, 96 k-points): 4 s on 4 vCPUs (AMD EPYC).", "Our DFT code, HSE06 single point with band energies (9 atoms, 4×4×4 k-mesh, bands at 2 k-points): 21 s on 16 vCPUs (AMD EPYC).", "Our DFT code, r²SCAN single point with band energies (9 atoms, 150 k-points, bands at 4 k-points): 7 s on 4 vCPUs (AMD EPYC).", "Our DFT code, r²SCAN DFPT Γ-point phonons, permittivity and Born charges with their ground state (9 atoms, 96 k-points, further k-points of its own for the field's response): 13 s on 16 vCPUs (AMD EPYC).", "pydefect, finite-size charge corrections, 12 runs: 2 to 3 s each on 4 vCPUs (AMD EPYC), summing to 28 s.", "Its runs, timed or not, include those on the perfect crystal, and the semilocal search for the defect's structures."]}}